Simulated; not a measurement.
{"formula": "C3H11ClNOP", "space_group": "P-1", "property": "orbital make-up of the electronic states", "method": {"name": "r²SCAN+rVV10, with Löwdin's projections of the states", "program": "our DFT code", "known_error": "In our tests on 61 crystals, our DFT code and VASP agreed within 0.05 eV on a centre and 1 point on a share nine times in ten, but another choice of orbitals often changes a share by 10 to 60% of itself, and typically moves a centre by 0.1 eV, or by 0.3 for an early metal's d and 0.7 for a metal's p."}, "notes": ["Our DFT code projects the states on free atoms' orbitals, made orthogonal by Löwdin's method, and our own script averages over energy, so counts and shares are approximate.", "A shell's centre is the mean energy of the middle 80% of its filled states, over all its element's atoms, and its marks are the means around their 10% and 90% points. Its count includes its share of the bonds, so a formally empty shell has one too.", "What a shell has below the lowest energy that is counted, as in the 2s bands of N, O and F, is left out, so its count can be short.", "Energies are from the valence-band top, and states are counted down to −12 eV. A shell may have gaps between its marks, so its centre is a mean and needn't be a level. Weight in a distant band can pull a mark far out, and the centre too.", "The shares of the highest filled and the lowest empty state are means over any states that are degenerate with them. Those within 0.3 eV can differ, since a flatter band nearby can outweigh that state.", "The remaining notes are on the crystal's structure and ground state.", "In a crystal of molecules, the gap in r²SCAN+rVV10 was typically 35 to 45% narrower than by G₀W₀ in our tests."], "caution": "Some of these results are doubtful; see the notes after them.", "values": {"filled_shells": {"C 2p": {"electrons_per_atom": 3.4, "centre_eV": -4.23, "lower_mark_eV": -6.8, "upper_mark_eV": -1.9}, "H 1s": {"electrons_per_atom": 0.6, "centre_eV": -5.09, "lower_mark_eV": -9.7, "upper_mark_eV": -2.9}, "P 3p": {"electrons_per_atom": 1.8, "centre_eV": -4.5, "lower_mark_eV": -9.9, "upper_mark_eV": -2.9}, "O 2p": {"electrons_per_atom": 5.0, "centre_eV": -2.0, "lower_mark_eV": -5.4, "upper_mark_eV": -0.7}, "N 2p": {"electrons_per_atom": 4.0, "centre_eV": -6.79, "lower_mark_eV": -9.1, "upper_mark_eV": -3.0}, "Cl 3p": {"electrons_per_atom": 5.7, "centre_eV": -0.2, "lower_mark_eV": -0.8, "upper_mark_eV": 0.0}}, "shares_within_0.3_eV_of_the_valence_band_top_percent": {"Cl 3p": 87, "C 2p": 4, "O 2p": 4, "N 2p": 2, "H 1s": 1, "the rest": 1}, "shares_within_0.3_eV_of_the_conduction_band_bottom_percent": {"H 1s": 39, "P 3p": 9, "C 2p": 7, "O 2p": 1, "Cl 3p": 1, "the rest": 42}, "shares_of_the_highest_filled_state_percent": {"Cl 3p": 82, "O 2p": 7, "C 2p": 6, "N 2p": 3, "P 3p": 1, "the rest": 1}, "shares_of_the_lowest_empty_state_percent": {"H 1s": 42, "P 3p": 7, "C 2p": 6, "O 2p": 1, "the rest": 43}}, "structure": {"cell": {"a": 5.322, "b": 7.568, "c": 8.68, "alpha": 84, "beta": 87.79, "gamma": 88.38}, "sites": [["C", "2i", 0.1569, 0.2961, 0.1062], ["C", "2i", 0.1676, 0.5372, 0.6733], ["C", "2i", 0.2629, 0.8875, 0.7387], ["H", "2i", 0.0205, 0.1081, 0.7773], ["H", "2i", 0.0237, 0.3363, 0.0156], ["H", "2i", 0.0271, 0.435, 0.6721], ["H", "2i", 0.1616, 0.1204, 0.6004], ["H", "2i", 0.2529, 0.1727, 0.0801], ["H", "2i", 0.2683, 0.5556, 0.561], ["H", "2i", 0.295, 0.3994, 0.1103], ["H", "2i", 0.3018, 0.4951, 0.763], ["H", "2i", 0.333, 0.1492, 0.7565], ["H", "2i", 0.3281, 0.8547, 0.8566], ["H", "2i", 0.4199, 0.8659, 0.6573], ["P", "2i", 0.0071, 0.7403, 0.7101], ["O", "2i", 0.1632, 0.1856, 0.4161], ["N", "2i", 0.187, 0.0778, 0.718], ["Cl", "2i", 0.3298, 0.7738, 0.1592]], "relaxed_in": "r²SCAN+rVV10", "starting_structure": "a measured one from the Crystallography Open Database"}, "ground_state": {"method": "r²SCAN+rVV10", "program": "our DFT code", "energy_above_hull_meV_per_atom": 55, "magnetic_order": "none"}, "notes_on_the_results": {"notes": ["The rest of the states lies in shells that aren't named, such as most elements' outer s, or in no orbital, as between the atoms. At the conduction-band bottom it is so large that the named shells are a poor description."]}, "run_times": {"this_property": ["Our DFT code, r²SCAN+rVV10 single point with density of states (36 atoms, 60 k-points, 616-point k-mesh for the density of states): 54 s on 16 vCPUs (AMD EPYC)."]}}